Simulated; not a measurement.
{"formula": "GeP", "space_group": "I4mm", "property": "electron–phonon coupling and superconductivity", "method": {"name": "Harmonic phonons and their coupling to the electrons by linear response in r²SCAN, without spin–orbit coupling, and then the isotropic Eliashberg equations, with an assumed μ* of 0.13, the conventional value (arXiv:cond-mat/9604124), which we take at the phonons' root mean square energy", "program": "dft", "known_error": "In our tests on 39 superconductors it gave 0.3 to 5.5 times the measured transition temperature, and typically 1.3 times, on 20 its λ was typically 1.5 times the value inferred from experiment, and a few metals that hardly superconduct, or don't, got transitions of up to 12 K."}, "notes": ["The mesh of phonons stands for a supercell 15 Å wide. The electrons' smearing of 0.4 eV, with which the phonons were calculated, can hide a weak charge-density wave. For the sums over the Fermi surface, the phonons and their coupling were interpolated onto a much denser mesh.", "A transition temperature of zero means that none was found down to 0.1 K.", "Our own script gets the gap at 0 K, which is Δ and not 2Δ, from the isotropic transition by Mitrović's fit, the coherence length from that gap, and the penetration depth from λ and the plasma energy, as means over directions for a crystal without defects.", "The remaining notes are on the crystal's structure and ground state.", "A real form can lie above another if it is made at high pressure or temperature. DFT can also misrank two forms, as r²SCAN puts rutile above anatase, and hcp Co above bcc."], "caution": "Some of these results are doubtful; see the notes after them.", "structure": {"cell": {"a": 3.538, "c": 5.714}, "sites": [["Ge", "2a", 0, 0, 0], ["P", "2a", 0, 0, 0.4169]], "relaxed_in": "r²SCAN", "starting_structure": "a calculated one from the Materials Project"}, "values": {"electron_phonon_coupling_lambda": 0.36, "lambda_by_the_element_that_moves": {"Ge": 0.16, "P": 0.2}, "three_lowest_branches_share_of_lambda_percent": 46, "most_strongly_coupled_share_of_the_zone_that_gives_half_of_lambda_percent": 34, "superconducting_temperature_K": 0.16, "superconducting_temperature_at_other_mu_star_K": {"0.10": 0.48, "0.16": 0}, "superconducting_temperature_anisotropic_K": 0.23, "superconducting_temperature_by_mcmillans_formula_K": 0.18, "superconducting_temperature_by_allen_and_dynes_formula_K": 0.19, "superconducting_gap_meV": 0.024, "london_penetration_depth_nm": 28, "coherence_length_nm": 9900, "sommerfeld_coefficient_with_phonon_enhancement_mJ_per_K2_per_mol_of_formula_units": 1.3, "states_of_both_spins_at_fermi_level_per_eV_per_atom": 0.2, "plasma_energy_eV": 8.2, "root_mean_square_fermi_speed_1e6_m_per_s": 1.52, "coupling_weighted_logarithmic_mean_phonon_energy_meV": 22, "coupling_weighted_root_mean_square_phonon_energy_meV": 26, "lambda_times_mean_square_phonon_energy_meV2": 230, "phonon_energy_below_which_half_of_lambda_lies_meV": 25, "highest_phonon_energy_meV": 43}, "ground_state": {"method": "r²SCAN", "program": "dft", "energy_above_hull_meV_per_atom": 102, "magnetic_order": "none"}, "notes_on_the_results": {"notes": ["The anisotropic transition temperature is from equations that let the gap vary over the Fermi surface, and follow the density of states away from the Fermi level. At a quarter of that temperature, the middle 90% of the states at the Fermi level have gaps of 0.011 to 0.041 meV, a spread of 92% of their mean. With a transition under 1 K, that spread is unsure, and isn't among the values.", "With an eighth of the points on the mesh for the Fermi surface, λ comes out within 1%, and the transition within 0.1 K. The full mesh's density of states is within 3% of the converged one. The phonons' own mesh wasn't refined. The phonons were calculated directly at none of the wavevectors that would double the primitive cell, so an instability there could be missed.", "A run warned that the anisotropic equations gave gaps of both signs. An assumed μ* can then stand for too little repulsion, so their transition temperature may be too high.", "The remaining notes are on the crystal's structure and ground state.", "The crystal lies 102 meV per atom above another structure of this formula, a measured one (COD 1562070) in space group C2/m, whose strongest bonds, judged by their lengths, form layers."]}, "run_times": {"this_property": ["r²SCAN single point (2 atoms, 245 k-points): 5 s on 4 vCPUs (Intel Xeon).", "r²SCAN relaxation, 2 runs (2 atoms, 3 steps): 15 s (2,400 k-points) and 17 s (19×19×19 k-mesh) on 4 vCPUs.", "r²SCAN DFPT electron–phonon coupling with its ground state, Boltzmann resistivity and Eliashberg equations (2 atoms, 2,025 k-points, 75-point q-mesh, 38,400-point fine k- and q-mesh): 22 min on 16 vCPUs (AMD EPYC).", "Together these used 5.9 vCPU-hours."]}}